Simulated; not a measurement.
{"material": "amorphous Ga₂Zr₂O₇ on Si", "family": "amorphous insulators on silicon, germanium and other cubic channels", "design": {"channel": "Si", "host": "Ga", "guest": "Zr", "share": 0.5, "nitrogen": 0}, "what": "one periodic stack of amorphous Ga₂Zr₂O₇ and Si(001), with two interfaces", "formula": "Ga22Zr22O93Si88", "method": "A stack is periodic, with two abrupt interfaces on Si(001), and has no native oxide, interlayer, hydrogen or fixed charge. The insulator has just enough extra anions to take the electrons of the faces' cut bonds. The insulator was melted and quenched between the faces by the learned potential PET-MAD, with every mass set to 25 u, under restraints that keep the channel whole, its back bonds free of anions, the anions apart and the film unpolarised. Then r²SCAN relaxed it for up to about eight steps at one k-point, with the channel's inner planes held, and lined up the two sides by the potentials at their atoms. The insulator's edges are medians over 6 cells of the glass alone, which PET-MAD quenched and r²SCAN relaxed. They are from PBE0 with 1/ε∞ of exact exchange, in one snapshot of PET-MAD's zero-point and 300 K vibrations. The channel's edges are HSE06's at r²SCAN's lattice, with the valence edge raised as spin–orbit coupling raises r²SCAN's. The code is our DFT code, but for the channel's lattice and spin–orbit shift and the glass's ε∞, which are VASP's.", "check_against_measurements": {"summary": "This method failed its check, against internal photoemission from one group on 12 channels and photoemission from seven groups on silicon. Between channels, a change in the insulator's conduction edge over the channel's valence edge was 0.68 eV off (root mean square), where 0.5 was allowed and predicting no change gives 0.70. A change of insulator was 0.69 eV off for electrons, against 0.64, and 0.87 for holes, against 0.92. Without silica, both were about twice as far off as predicting no change. Against internal photoemission, the conduction edges of insulators other than silica lay 0.5 eV too low on silicon, on average, and 0.5 eV too high on germanium. Barriers for holes were 0.7 eV too high on average, and Al₂O₃'s and HfO₂'s on silicon 0.9 to 2.3 eV too high. Nine of the alloy channels weren't compared, SiGe among them. The channel's gap, which the barrier for electrons subtracts, is unchecked, as are the density, the permittivity and the bonds.", "properties": {}}, "caveats": ["The potential feels no long-range field, and it sets where the ions near the interface end up, and so the interface's dipole. Melting eight pairs again in r²SCAN moved their mean barriers by up to 0.7 eV, and the standard errors leave that out.", "A stack has a gap if r²SCAN gives it over 0.3 eV at its one k-point. The others are averaged in, and the mean is unsound if they are the majority.", "By our own rule, a cell is partly crystallised if its cations' strongest Bragg peak is over half a perfect crystal's. Glassy ones have 0.15 to 0.4 of it, and some lie between.", "The hybrid's gaps of these glasses can miss those of real films by about 2 eV either way. Silica's is 9.9 eV against a measured 8.9 (Afanas'ev and Stesmans, 2000)."], "against_photoemission": "This very pair wasn't compared. In the check's ZrO₂ on Si, the insulator's conduction edge over the channel's valence edge is 0.57 eV below the median of 3 series of measurements (whose values span 1.0 eV), and the barrier for holes is 0.30 eV above the median of 3 series of measurements (whose values span 0.6 eV). This design may miss by another amount.", "this_stack": {"electron_barrier_ev": 0.3, "hole_barrier_ev": 4.233, "r2scan_gap_at_one_k_point_ev": 0.925}, "mean_of_all_stacks": {"electron_barrier_ev": 0.515, "hole_barrier_ev": 4.017, "percent_with_a_gap": 90.0}, "partly_crystallised": false, "strongest_bragg_peak_of_the_cations": 0.189, "mean_atom_of_the_channel_faces": {"bonds_to_insulator_anions": 2.0, "bonds_to_insulator_cations": 0.0, "bonds_along_the_face": 0.0, "share_with_under_four_bonds": 0.0}, "largest_force_left_ev_angstrom": 0.246, "quench_ps": 15.0, "structure_from_learned_potential": {"lattice_angstrom": [[10.88, 0.0, 0.0], [0.0, 10.88, 0.0], [0.0, 0.0, 31.847]], "sites_fractional": [["Si", 0.0106, 0.9672, 0.4308], ["Si", 0.2571, 0.2645, 0.4277], ["Si", 0.9802, 0.4727, 0.4251], ["Si", 0.2783, 0.7658, 0.4231], ["Si", 0.4826, 0.9792, 0.432], ["Si", 0.7889, 0.2519, 0.4287], ["Si", 0.4703, 0.4681, 0.4293], ["Si", 0.7882, 0.7689, 0.4297], ["Si", 0.1257, 0.373, 0.3825], ["Si", 0.3751, 0.1214, 0.3878], ["Si", 0.1317, 0.8657, 0.3819], ["Si", 0.3829, 0.6175, 0.3833], ["Si", 0.6284, 0.363, 0.3904], ["Si", 0.8963, 0.1155, 0.3861], ["Si", 0.6314, 0.874, 0.3896], ["Si", 0.8762, 0.6214, 0.3846], ["Si", 0.0025, 0.2477, 0.3408], ["Si", 0.2521, 0.0014, 0.3421], ["Si", 0.9992, 0.7456, 0.341], ["Si", 0.2493, 0.5016, 0.3411], ["Si", 0.5005, 0.2472, 0.3441], ["Si", 0.7533, 0.0002, 0.3444], ["Si", 0.507, 0.7517, 0.3431], ["Si", 0.7443, 0.4964, 0.344], ["Si", 0.125, 0.125, 0.2989], ["Si", 0.375, 0.375, 0.2989], ["Si", 0.125, 0.625, 0.2989], ["Si", 0.375, 0.875, 0.2989], ["Si", 0.625, 0.125, 0.2989], ["Si", 0.875, 0.375, 0.2989], ["Si", 0.625, 0.625, 0.2989], ["Si", 0.875, 0.875, 0.2989], ["Si", 0.0, 0.0, 0.2562], ["Si", 0.25, 0.25, 0.2562], ["Si", 0.0, 0.5, 0.2562], ["Si", 0.25, 0.75, 0.2562], ["Si", 0.5, 0.0, 0.2562], ["Si", 0.75, 0.25, 0.2562], ["Si", 0.5, 0.5, 0.2562], ["Si", 0.75, 0.75, 0.2562], ["Si", 0.125, 0.375, 0.2135], ["Si", 0.375, 0.125, 0.2135], ["Si", 0.125, 0.875, 0.2135], ["Si", 0.375, 0.625, 0.2135], ["Si", 0.625, 0.375, 0.2135], ["Si", 0.875, 0.125, 0.2135], ["Si", 0.625, 0.875, 0.2135], ["Si", 0.875, 0.625, 0.2135], ["Si", 0.0, 0.25, 0.1708], ["Si", 0.25, 0.0, 0.1708], ["Si", 0.0, 0.75, 0.1708], ["Si", 0.25, 0.5, 0.1708], ["Si", 0.5, 0.25, 0.1708], ["Si", 0.75, 0.0, 0.1708], ["Si", 0.5, 0.75, 0.1708], ["Si", 0.75, 0.5, 0.1708], ["Si", 0.125, 0.125, 0.1281], ["Si", 0.375, 0.375, 0.1281], ["Si", 0.125, 0.625, 0.1281], ["Si", 0.375, 0.875, 0.1281], ["Si", 0.625, 0.125, 0.1281], ["Si", 0.875, 0.375, 0.1281], ["Si", 0.625, 0.625, 0.1281], ["Si", 0.875, 0.875, 0.1281], ["Si", 0.9955, 0.9993, 0.0847], ["Si", 0.2479, 0.2572, 0.0859], ["Si", 0.9951, 0.5059, 0.0829], ["Si", 0.2485, 0.7542, 0.0849], ["Si", 0.4959, 0.0013, 0.0851], ["Si", 0.75, 0.2512, 0.0838], ["Si", 0.5008, 0.4967, 0.0847], ["Si", 0.753, 0.7506, 0.0835], ["Si", 0.125, 0.3809, 0.0419], ["Si", 0.3731, 0.1348, 0.0438], ["Si", 0.1219, 0.8794, 0.0411], ["Si", 0.373, 0.624, 0.0441], ["Si", 0.6288, 0.3785, 0.0396], ["Si", 0.8701, 0.1199, 0.0405], ["Si", 0.621, 0.8743, 0.0429], ["Si", 0.8773, 0.6343, 0.0356], ["Si", 0.0146, 0.2362, 0.0023], ["Si", 0.2218, 0.0371, 0.0038], ["Si", 0.0289, 0.7442, 0.9904], ["Si", 0.23, 0.5279, 0.999], ["Si", 0.5175, 0.2318, 0.9991], ["Si", 0.7181, 0.0146, 0.9975], ["Si", 0.517, 0.7261, 0.0021], ["Si", 0.7296, 0.5254, 0.9941], ["O", 0.9721, 0.2408, 0.879], ["Ga", 0.7713, 0.4756, 0.8053], ["O", 0.3923, 0.63, 0.8384], ["O", 0.5338, 0.7766, 0.5019], ["O", 0.3822, 0.9004, 0.8059], ["O", 0.9977, 0.1508, 0.54], ["Ga", 0.4762, 0.5164, 0.6711], ["Zr", 0.2953, 0.4644, 0.5871], ["O", 0.945, 0.2551, 0.6231], ["O", 0.17, 0.9258, 0.7657], ["O", 0.694, 0.7279, 0.8862], ["O", 0.8063, 0.7518, 0.5726], ["O", 0.7699, 0.7153, 0.4769], ["O", 0.2292, 0.5619, 0.5364], ["Zr", 0.7488, 0.0094, 0.7782], ["O", 0.0076, 0.8017, 0.9436], ["Ga", 0.8552, 0.7902, 0.5181], ["Zr", 0.3523, 0.533, 0.8982], ["O", 0.0542, 0.1407, 0.7985], ["O", 0.0968, 0.2249, 0.7231], ["O", 0.9479, 0.3031, 0.9642], ["Ga", 0.045, 0.8596, 0.8914], ["Zr", 0.4052, 0.6607, 0.5114], ["O", 0.5323, 0.471, 0.8965], ["O", 0.9065, 0.8968, 0.7842], ["O", 0.7681, 0.9571, 0.5291], ["O", 0.2835, 0.7115, 0.8974], ["O", 0.4212, 0.1281, 0.6284], ["O", 0.0923, 0.5088, 0.6982], ["O", 0.5285, 0.0253, 0.4781], ["O", 0.7433, 0.2381, 0.5569], ["O", 0.1184, 0.135, 0.9871], ["O", 0.7949, 0.469, 0.8627], ["O", 0.7408, 0.9513, 0.9514], ["Ga", 0.9397, 0.7372, 0.8042], ["O", 0.8461, 0.0232, 0.6133], ["Ga", 0.5564, 0.2954, 0.9071], ["O", 0.1829, 0.4035, 0.6326], ["O", 0.8951, 0.3745, 0.7011], ["O", 0.2836, 0.9827, 0.9615], ["Zr", 0.414, 0.7633, 0.6068], ["O", 0.0344, 0.5198, 0.469], ["Ga", 0.464, 0.0436, 0.6803], ["O", 0.6159, 0.1215, 0.9889], ["Zr", 0.2022, 0.1091, 0.7612], ["O", 0.4863, 0.2224, 0.7001], ["O", 0.7471, 0.825, 0.648], ["O", 0.2116, 0.7807, 0.6948], ["Ga", 0.7995, 0.3169, 0.6012], ["O", 0.0236, 0.7561, 0.5198], ["O", 0.2039, 0.9178, 0.8761], ["O", 0.0257, 0.7087, 0.751], ["O", 0.6282, 0.0573, 0.6645], ["O", 0.2527, 0.3133, 0.5568], ["Zr", 0.7922, 0.0085, 0.6765], ["O", 0.2914, 0.9095, 0.6239], ["O", 0.7702, 0.1718, 0.4705], ["Ga", 0.0258, 0.8746, 0.7412], ["Ga", 0.656, 0.568, 0.8727], ["Ga", 0.2238, 0.6078, 0.6851], ["O", 0.8918, 0.8769, 0.4402], ["O", 0.9094, 0.9563, 0.8739], ["Ga", 0.7345, 0.9053, 0.5909], ["O", 0.1286, 0.6326, 0.9857], ["O", 0.5779, 0.112, 0.7764], ["Zr", 0.9234, 0.2508, 0.7627], ["Zr", 0.3555, 0.8763, 0.9205], ["O", 0.31, 0.8056, 0.5488], ["Ga", 0.3656, 0.3034, 0.8311], ["Ga", 0.584, 0.9239, 0.5197], ["Zr", 0.1594, 0.8995, 0.5301], ["O", 0.4358, 0.3829, 0.7833], ["O", 0.4557, 0.7751, 0.9586], ["Ga", 0.747, 0.435, 0.6769], ["O", 0.6104, 0.5474, 0.8141], ["Zr", 0.346, 0.8413, 0.7372], ["O", 0.8289, 0.1483, 0.8091], ["Ga", 0.5215, 0.2601, 0.6437], ["Zr", 0.854, 0.3402, 0.9115], ["Zr", 0.4459, 0.5804, 0.781], ["Zr", 0.1141, 0.8704, 0.6446], ["Ga", 0.1672, 0.2062, 0.5246], ["O", 0.063, 0.9262, 0.5841], ["O", 0.0175, 0.7136, 0.6364], ["O", 0.2438, 0.0644, 0.5472], ["O", 0.5668, 0.8973, 0.5791], ["Zr", 0.8481, 0.6675, 0.6282], ["O", 0.5983, 0.4505, 0.7076], ["O", 0.8256, 0.1198, 0.7275], ["O", 0.6207, 0.6279, 0.9864], ["O", 0.3722, 0.876, 0.4371], ["Zr", 0.4851, 0.0397, 0.83], ["O", 0.2831, 0.6961, 0.7741], ["Ga", 0.2787, 0.0765, 0.6045], ["O", 0.4666, 0.2778, 0.9541], ["O", 0.1335, 0.1139, 0.6335], ["O", 0.991, 0.9359, 0.689], ["O", 0.7198, 0.8981, 0.7256], ["O", 0.0596, 0.7439, 0.8441], ["O", 0.3659, 0.3631, 0.4383], ["O", 0.2906, 0.6342, 0.6311], ["O", 0.71, 0.2359, 0.9067], ["O", 0.3636, 0.5493, 0.7124], ["O", 0.0862, 0.974, 0.4753], ["O", 0.3335, 0.0285, 0.7195], ["Zr", 0.6279, 0.7554, 0.6983], ["O", 0.8162, 0.4844, 0.6201], ["O", 0.2938, 0.4901, 0.9549], ["Ga", 0.1154, 0.6229, 0.5009], ["O", 0.4854, 0.2161, 0.8601], ["Zr", 0.5657, 0.2893, 0.7512], ["O", 0.9576, 0.4253, 0.7811], ["O", 0.4858, 0.535, 0.4739], ["O", 0.6859, 0.3003, 0.6448], ["O", 0.5157, 0.728, 0.7486], ["O", 0.8781, 0.3697, 0.4381], ["O", 0.7707, 0.4805, 0.9482], ["Zr", 0.9431, 0.5485, 0.7343], ["Ga", 0.996, 0.1002, 0.5968], ["Ga", 0.8262, 0.1369, 0.5223], ["O", 0.446, 0.4059, 0.6283], ["O", 0.6616, 0.9576, 0.832], ["O", 0.5019, 0.952, 0.8893], ["O", 0.7943, 0.612, 0.6922], ["O", 0.7367, 0.3429, 0.7695], ["O", 0.327, 0.1577, 0.8037], ["O", 0.8278, 0.6271, 0.785], ["O", 0.4733, 0.8649, 0.6839], ["Ga", 0.9534, 0.1082, 0.8477], ["O", 0.1829, 0.2213, 0.4687], ["O", 0.2389, 0.7137, 0.4705], ["Zr", 0.0652, 0.3209, 0.6672], ["Zr", 0.2566, 0.7689, 0.8331], ["Zr", 0.7082, 0.9018, 0.8928], ["O", 0.4444, 0.6094, 0.5704], ["O", 0.2794, 0.4073, 0.8622], ["O", 0.549, 0.6583, 0.6492]]}, "structure_after_r2scan": {"lattice_angstrom": [[10.88, 0.0, 0.0], [0.0, 10.88, 0.0], [0.0, 0.0, 31.847]], "sites_fractional": [["Si", 0.0035, 0.9666, 0.4298], ["Si", 0.2549, 0.265, 0.4266], ["Si", 0.9747, 0.4695, 0.425], ["Si", 0.2749, 0.7649, 0.4219], ["Si", 0.4782, 0.977, 0.4311], ["Si", 0.7833, 0.2506, 0.4274], ["Si", 0.468, 0.4658, 0.4282], ["Si", 0.783, 0.7681, 0.4293], ["Si", 0.1226, 0.3734, 0.3826], ["Si", 0.3726, 0.1206, 0.3879], ["Si", 0.1274, 0.8653, 0.3818], ["Si", 0.3811, 0.6163, 0.3832], ["Si", 0.6253, 0.3621, 0.3899], ["Si", 0.8928, 0.1153, 0.3859], ["Si", 0.6284, 0.8737, 0.3896], ["Si", 0.8736, 0.6208, 0.385], ["Si", 0.0012, 0.2468, 0.3406], ["Si", 0.2506, 0.0002, 0.342], ["Si", 0.997, 0.7438, 0.3408], ["Si", 0.2477, 0.5004, 0.3409], ["Si", 0.4983, 0.2461, 0.3436], ["Si", 0.7519, 0.9987, 0.3439], ["Si", 0.5052, 0.7506, 0.3428], ["Si", 0.7431, 0.495, 0.3437], ["Si", 0.125, 0.125, 0.2989], ["Si", 0.375, 0.375, 0.2989], ["Si", 0.125, 0.625, 0.2989], ["Si", 0.375, 0.875, 0.2989], ["Si", 0.625, 0.125, 0.2989], ["Si", 0.875, 0.375, 0.2989], ["Si", 0.625, 0.625, 0.2989], ["Si", 0.875, 0.875, 0.2989], ["Si", 0.0, 0.0, 0.2562], ["Si", 0.25, 0.25, 0.2562], ["Si", 0.0, 0.5, 0.2562], ["Si", 0.25, 0.75, 0.2562], ["Si", 0.5, 0.0, 0.2562], ["Si", 0.75, 0.25, 0.2562], ["Si", 0.5, 0.5, 0.2562], ["Si", 0.75, 0.75, 0.2562], ["Si", 0.125, 0.375, 0.2135], ["Si", 0.375, 0.125, 0.2135], ["Si", 0.125, 0.875, 0.2135], ["Si", 0.375, 0.625, 0.2135], ["Si", 0.625, 0.375, 0.2135], ["Si", 0.875, 0.125, 0.2135], ["Si", 0.625, 0.875, 0.2135], ["Si", 0.875, 0.625, 0.2135], ["Si", 0.0, 0.25, 0.1708], ["Si", 0.25, 0.0, 0.1708], ["Si", 0.0, 0.75, 0.1708], ["Si", 0.25, 0.5, 0.1708], ["Si", 0.5, 0.25, 0.1708], ["Si", 0.75, 0.0, 0.1708], ["Si", 0.5, 0.75, 0.1708], ["Si", 0.75, 0.5, 0.1708], ["Si", 0.125, 0.125, 0.1281], ["Si", 0.375, 0.375, 0.1281], ["Si", 0.125, 0.625, 0.1281], ["Si", 0.375, 0.875, 0.1281], ["Si", 0.625, 0.125, 0.1281], ["Si", 0.875, 0.375, 0.1281], ["Si", 0.625, 0.625, 0.1281], ["Si", 0.875, 0.875, 0.1281], ["Si", 0.9943, 0.0007, 0.0849], ["Si", 0.2465, 0.2587, 0.0857], ["Si", 0.9959, 0.5061, 0.0831], ["Si", 0.2471, 0.7555, 0.085], ["Si", 0.4945, 0.0029, 0.0853], ["Si", 0.7486, 0.2522, 0.0841], ["Si", 0.4987, 0.4991, 0.0847], ["Si", 0.7522, 0.7517, 0.0845], ["Si", 0.1249, 0.3833, 0.0408], ["Si", 0.3702, 0.135, 0.0435], ["Si", 0.1215, 0.8821, 0.0413], ["Si", 0.3716, 0.627, 0.0436], ["Si", 0.6249, 0.3784, 0.0397], ["Si", 0.8689, 0.1224, 0.0408], ["Si", 0.6228, 0.8767, 0.0441], ["Si", 0.8768, 0.6372, 0.0367], ["Si", 0.0111, 0.2391, 0.0027], ["Si", 0.2181, 0.0399, 0.0033], ["Si", 0.0258, 0.7467, 0.9926], ["Si", 0.229, 0.5328, 0.9984], ["Si", 0.5143, 0.232, 0.9995], ["Si", 0.7172, 0.0178, 0.9988], ["Si", 0.5172, 0.7324, 0.0037], ["Si", 0.7255, 0.5305, 0.998], ["O", 0.9686, 0.2383, 0.8774], ["Ga", 0.7246, 0.4999, 0.8119], ["O", 0.3227, 0.5864, 0.8314], ["O", 0.5288, 0.7728, 0.5032], ["O", 0.377, 0.8981, 0.81], ["O", 0.9925, 0.1564, 0.5397], ["Ga", 0.4583, 0.5238, 0.67], ["Zr", 0.2832, 0.4661, 0.5861], ["O", 0.9392, 0.2528, 0.6256], ["O", 0.1612, 0.9398, 0.7628], ["O", 0.6935, 0.733, 0.8927], ["O", 0.8064, 0.754, 0.5719], ["O", 0.7616, 0.7145, 0.4768], ["O", 0.2187, 0.5602, 0.5358], ["Zr", 0.7412, 0.0164, 0.777], ["O", 0.9967, 0.802, 0.9455], ["Ga", 0.8508, 0.7931, 0.5162], ["Zr", 0.3556, 0.5262, 0.8961], ["O", 0.0456, 0.1479, 0.7966], ["O", 0.0876, 0.2378, 0.7211], ["O", 0.9404, 0.3055, 0.9641], ["Ga", 0.0375, 0.8618, 0.894], ["Zr", 0.4005, 0.656, 0.5084], ["O", 0.5363, 0.4742, 0.8988], ["O", 0.9007, 0.905, 0.7847], ["O", 0.7627, 0.958, 0.5288], ["O", 0.3295, 0.7182, 0.8916], ["O", 0.4123, 0.1355, 0.6286], ["O", 0.069, 0.5264, 0.6962], ["O", 0.523, 0.0235, 0.4776], ["O", 0.7451, 0.2416, 0.5573], ["O", 0.1135, 0.1374, 0.9866], ["O", 0.7784, 0.4778, 0.866], ["O", 0.7405, 0.9577, 0.9518], ["Ga", 0.9312, 0.7459, 0.8053], ["O", 0.8437, 0.0222, 0.6128], ["Ga", 0.551, 0.2934, 0.9064], ["O", 0.1659, 0.415, 0.6323], ["O", 0.8754, 0.3837, 0.703], ["O", 0.2786, 0.9861, 0.9607], ["Zr", 0.4083, 0.764, 0.6016], ["O", 0.0271, 0.5122, 0.47], ["Ga", 0.4632, 0.0551, 0.6803], ["O", 0.6133, 0.1222, 0.9897], ["Zr", 0.1954, 0.1208, 0.759], ["O", 0.4909, 0.2272, 0.6996], ["O", 0.7401, 0.8288, 0.6471], ["O", 0.2049, 0.7902, 0.6928], ["Ga", 0.7988, 0.3223, 0.6015], ["O", 0.0188, 0.756, 0.5178], ["O", 0.1975, 0.9073, 0.8804], ["O", 0.0109, 0.7152, 0.7522], ["O", 0.6268, 0.0658, 0.6616], ["O", 0.2433, 0.3067, 0.5595], ["Zr", 0.7882, 0.0134, 0.6758], ["O", 0.2911, 0.91, 0.6216], ["O", 0.7604, 0.1717, 0.4699], ["Ga", 0.0185, 0.8797, 0.74], ["Ga", 0.6821, 0.5687, 0.9046], ["Ga", 0.204, 0.6181, 0.6807], ["O", 0.8867, 0.8757, 0.4423], ["O", 0.9049, 0.9602, 0.8744], ["Ga", 0.7305, 0.9062, 0.5898], ["O", 0.1243, 0.6349, 0.9854], ["O", 0.5728, 0.1199, 0.776], ["Zr", 0.9123, 0.262, 0.7634], ["Zr", 0.3621, 0.8852, 0.9203], ["O", 0.3063, 0.804, 0.5469], ["Ga", 0.3581, 0.2961, 0.8303], ["Ga", 0.5812, 0.922, 0.5181], ["Zr", 0.1542, 0.8971, 0.5266], ["O", 0.4118, 0.3703, 0.7796], ["O", 0.46, 0.7942, 0.9615], ["Ga", 0.7336, 0.449, 0.6757], ["O", 0.5688, 0.5514, 0.8027], ["Zr", 0.3363, 0.8515, 0.7358], ["O", 0.8204, 0.1549, 0.8095], ["Ga", 0.5138, 0.2679, 0.6425], ["Zr", 0.8559, 0.336, 0.91], ["Zr", 0.4102, 0.5742, 0.7752], ["Zr", 0.1111, 0.885, 0.642], ["Ga", 0.1637, 0.2054, 0.5231], ["O", 0.0569, 0.9243, 0.5802], ["O", 0.0145, 0.7244, 0.6366], ["O", 0.2402, 0.0621, 0.5448], ["O", 0.5621, 0.895, 0.578], ["Zr", 0.8473, 0.6748, 0.6278], ["O", 0.5828, 0.4564, 0.7067], ["O", 0.8164, 0.1285, 0.7271], ["O", 0.616, 0.63, 0.9843], ["O", 0.368, 0.8736, 0.4383], ["Zr", 0.4828, 0.0407, 0.8292], ["O", 0.2669, 0.7137, 0.772], ["Ga", 0.2777, 0.0764, 0.6013], ["O", 0.4632, 0.2763, 0.954], ["O", 0.1287, 0.0943, 0.6313], ["O", 0.9841, 0.9426, 0.6884], ["O", 0.7134, 0.9032, 0.725], ["O", 0.05, 0.7475, 0.8459], ["O", 0.3624, 0.3634, 0.4391], ["O", 0.2834, 0.6374, 0.6293], ["O", 0.7081, 0.2396, 0.9081], ["O", 0.3379, 0.546, 0.7102], ["O", 0.0784, 0.9782, 0.4748], ["O", 0.3307, 0.0414, 0.72], ["Zr", 0.6147, 0.762, 0.6979], ["O", 0.8244, 0.4887, 0.6211], ["O", 0.2909, 0.5013, 0.9531], ["Ga", 0.1086, 0.6217, 0.4986], ["O", 0.4908, 0.2184, 0.8577], ["Zr", 0.562, 0.3009, 0.7514], ["O", 0.976, 0.4269, 0.7781], ["O", 0.4872, 0.5325, 0.4731], ["O", 0.6754, 0.3171, 0.6421], ["O", 0.4929, 0.7276, 0.7443], ["O", 0.873, 0.3667, 0.4387], ["O", 0.7666, 0.4935, 0.9485], ["Zr", 0.9269, 0.5526, 0.7376], ["Ga", 0.9906, 0.1004, 0.5953], ["Ga", 0.8231, 0.1432, 0.5206], ["O", 0.4311, 0.4095, 0.6284], ["O", 0.6584, 0.9556, 0.8302], ["O", 0.5088, 0.9668, 0.8903], ["O", 0.7791, 0.6193, 0.6921], ["O", 0.7304, 0.3616, 0.7744], ["O", 0.3158, 0.1479, 0.806], ["O", 0.8204, 0.6272, 0.79], ["O", 0.4711, 0.8815, 0.6854], ["Ga", 0.9493, 0.1063, 0.8448], ["O", 0.1789, 0.2232, 0.4679], ["O", 0.233, 0.7123, 0.4697], ["Zr", 0.047, 0.3418, 0.669], ["Zr", 0.2476, 0.765, 0.8337], ["Zr", 0.7035, 0.9093, 0.8939], ["O", 0.435, 0.6045, 0.5683], ["O", 0.2871, 0.3773, 0.8714], ["O", 0.5337, 0.6648, 0.6493]]}, "definitions": "The barrier for holes is the channel's valence edge less the insulator's, and that for electrons is the insulator's conduction edge less the channel's. By our own rule, the glass's valence edge passes over one filled level for every 20 anions, which in oxides usually puts it 0.2 to 0.7 eV under the highest, and with nitrogen can put it further. Its conduction edge passes over up to as many empty levels that are spread over fewer than ten atoms.", "run_times": ["r²SCAN and HSE06 on the channel's crystal in our DFT code (8 atoms): 26 s on 16 vCPUs (Intel Xeon).", "melt, quench and vibrations of the glass with PET-MAD, 6 runs (110 atoms): 1,661 to 1,994 s each on 4 vCPUs (AMD EPYC).", "r²SCAN relaxation of the glass in our DFT code, 6 runs (110 atoms): 145 to 671 s each on 16 vCPUs (AMD EPYC, Intel Xeon).", "levels of the glass in our DFT code, once with HSE06 and twice with dielectric-dependent PBE0, 6 runs (110 atoms): 253 to 833 s each on 16 vCPUs (AMD EPYC, Intel Xeon).", "melt and quench of the insulator on the channel with PET-MAD, 10 runs (225 atoms): 524 to 4,263 s each on 16 vCPUs (AMD EPYC, Intel Xeon).", "r²SCAN relaxation of the stack in our DFT code, 10 runs (225 atoms): 113 to 406 s each on 16 vCPUs (AMD EPYC, Intel Xeon)."]}